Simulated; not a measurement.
{"step": "Ru(acac)2(CO)2* → Ru(acac)2(CO)* + CO*", "covered_by": "CH3*, 7 in the cell, or 4.1 a nm²", "abbreviations": {"acac": "acetylacetonate, C5H7O2"}, "face": "Ru(10-15)", "about": "Part of a network of reactions for the thermal atomic layer deposition of Ru on itself. The slab was cut from the crystal at rev-vdW-DF2's lattice (a = 2.711, c = 4.276 Å), and is 7.2 Å thick, with its lowest 50% of atoms held. It has narrow (0001) terraces, between steps of both close-packed sorts. In rev-vdW-DF2's tests of this slab with Cl, CO and an adatom, a finer k-mesh than the energies' moved an energy of adsorption by up to 0.01 eV (0.6%), a wider cell (where the site was the same) by 0.01 eV (0.6%), and more held layers by 0.13 eV (7.0%), where the percentages are of those energies' mean size.", "method": "Plane-wave PAW DFT in our DFT code. rev-vdW-DF2 made the structures and vibrations, from starts that learned potentials proposed, and r²SCAN+rVV10, optB88-vdW and RPBE are single points on those structures. optB88-vdW is close kin to rev-vdW-DF2, so their agreement shows little. RPBE has no dispersion, so it binds large fragments too weakly, to the slab and to each other. A star marks what is adsorbed. Energies are electronic, with no zero-point energy unless they say so. PET-MAD ran with D3 dispersion. The slab is Ru100, with its lowest 50 atoms held, in a cell of 1.69 nm² by 27.5 Å, with a dipole correction. Its k-mesh is 2×2 shifted for structures and 2×2 shifted for energies, which are extrapolated from a Gaussian smearing of 0.2 eV. Each energy had a search for lower electronic states. rev-vdW-DF2's also tested for a magnet, and the other methods have spin only where it found one. In a bond or a structure the slab's atoms are marked (s) and the layer's (l), and z is from the slab's highest atom under the layer alone. Atoms count as bonded within 1.22 times the sum of their covalent radii plus 0.1 Å, and hollows of different stacking aren't told apart. Wavenumbers are with the slab held still, so by the reduced mass the stretch of a bond to one of its atoms is too low, by up to about half where that atom is much the lighter. The layer is held still too, so the stretch of a heavy atom's bond to one of its light atoms can be several times too low. The layer's copies are spectators, and whatever the equation names is added to them. Every structure has that same count, which stay whole on the slab but are arranged anew, and its energy is taken against the layer alone, as its own search arranged it, which needn't be the lowest way. What is added can squeeze the spectators into the rest of a small cell, which can cost more than on a wide face at this coverage. Only a metal atom that is added, bare or in a complex, may bond to spectators, and not if one of its ligands is their like. Any other bond to one counts as another species, and so as another step. Whether such a layer would form, or last at a process's temperature, isn't tested here. Each reactant and product is at its lowest found, in a cell of its own with the whole layer. But Ru(acac)2(CO)2* was sought by landing the free molecule, so a lower form may lie behind a barrier. A path may pass through such a form, and the values still count from the given one.", "the_layer_alone_in_rev-vdW-DF2": {"copies_by_their_bonds": {"C to 2 Ru; H to 1 Ru": 2, "C to 2 Ru": 2, "C to 3 Ru": 2, "C to 1 Ru": 1}}, "search": "The learned potential PET-MAD began 18 scans and 40 guesses with the bonds half made, tried tops in 96 further arrangements of the spectators, and refined the lowest. DFT tried 3 of its lowest paths, and a lower one may exist. Moves between sites, of the spectators too, are taken to be faster than the step.", "known_errors": ["Against 15 barriers of small molecules on Ru, Rh, Ir and NiAl, derived from measurements (three are those of functionals that match molecular beams, one of them RPBE), the mean absolute error was 0.41 eV (46% of the mean size) in rev-vdW-DF2, 0.50 (55%) in r²SCAN+rVV10, 0.35 (39%) in optB88-vdW and 0.16 (18%) in RPBE. On average rev-vdW-DF2 put the 7 from the gas 0.56 eV (77%) too low, the 5 splittings on the surface 0.29 eV (31%) too low and the 3 recombinations 0.28 eV (22%) too high. In rev-vdW-DF2, 29 differences between them of over 0.2 eV (0.87 on average) were 58% off, and 86% had the right sign. So rev-vdW-DF2 missed our pass mark (0.2 eV and 25%, with differences under 50% off and 85% right in sign). RPBE met it. Trends between faces are barely tested. No measured case had a halogen, a precursor or a large ligand, or was on Mo or a silicide.", "In all 26 whole reactions that were checked against tabulated enthalpies (of metal halides, carbonyls and RuO₄), all four methods put the way from the gaseous precursor to the film too far uphill, by a mean 1.6 to 1.9 eV a molecule (47% to 57% of the mean size). Their spread doesn't show this error, and how it's shared among the steps is unknown.", "That check is of clean faces. Among spectators only two values were checked, water's binding among O on Ru and CO's barrier to burning among O on Rh (with 0.44 of a layer, against the measured 0.5), and the mean absolute error was 0.18 eV (20% of the mean size) in rev-vdW-DF2, 0.33 (37%) in r²SCAN+rVV10, 0.18 (21%) in optB88-vdW and 0.27 (30%) in RPBE. These are too few for a pass.", "A lower arrangement may exist. A fragment that is no step's reactant has seldom had such a start.", "Of 161 random states and tops on covered faces, a search twice as long from another seed found one lower by over 0.1 eV for 29 (18%), by 1.12 eV at most, and only a higher one for 25. It found one for 1 of the 2 that had none.", "In 14 random cases with no spin in the narrower cells, VASP's r²SCAN+rVV10 gave the saddles' heights over their two ends within 0.008 eV of this program's on average (1.0% of their mean size), and 0.04 eV at worst."], "outcome": "The top is a saddle that was converged on DFT's forces, with a negative curvature along its mode. DFT relaxations from its two sides gave the structures before and after it. Those could stop at 0.05 eV/Å, so either may be a shelf and no true minimum.", "top_above_the_reactants_eV": {"covered": {"rev-vdW-DF2": 0.29, "r²SCAN+rVV10": 0.24, "optB88-vdW": 0.08, "RPBE": 0.02, "range": "0.27 eV, 171% of their mean size (0.21 eV without RPBE)"}}, "top_above_the_free_molecule_eV": {"covered": {"rev-vdW-DF2": -2.32, "r²SCAN+rVV10": -3.0, "optB88-vdW": -2.46, "RPBE": 1.54, "range": "4.54 eV, 195% of their mean size (0.68 eV without RPBE)", "signs": "differ, but only by RPBE's"}}, "rates": {"about": "By transition-state theory, at kT/h over the highest in free energy of the top and the two sides, with no tunnelling, diffusion or count of equivalent paths. Where two fragments meet, a constant is per site, and is to be multiplied by both coverages. The adsorbate's atoms vibrate harmonically on a rigid slab, with imaginary modes and those under 50 cm⁻¹ raised to that, which understates the entropy of what is loosely bound. They leave out the layer's own vibrations and the entropy of its arrangements. The products apart have no energy here, so no rise to them is counted.", "°C": [200, 300, 400], "forward": {"rev-vdW-DF2_zero_point_change_to_the_top_eV": 0.03, "rev-vdW-DF2_prefactor_over_the_top_at_300_°C_per_s": "8.0e+12", "log10_rate_constant_per_s": {"rev-vdW-DF2": [9.5, 10.1, 10.6], "r²SCAN+rVV10": [10.1, 10.6, 11.0], "optB88-vdW": [11.8, 12.0, 12.2], "RPBE": [12.4, 12.5, 12.6], "range": [2.9, 2.4, 2.0], "range_without_RPBE": [2.3, 1.9, 1.6]}}, "from_the_gas": {"about": "Of an ideal gas that is trapped at every collision, and then either leaves or takes this step, on 15 sites a nm². It assumes a free way to where the path begins, which may be a ready hole in the layer, so the real chance may be orders of magnitude lower.", "collisions_per_site_and_s_at_10_Pa": [4300.0, 3900.0, 3600.0], "log10_chance_per_collision_if_the_way_in_is_free": {"rev-vdW-DF2": [0.0, 0.0, 0.0], "r²SCAN+rVV10": [0.0, 0.0, 0.0], "optB88-vdW": [0.0, 0.0, 0.0], "RPBE": [-25.5, -22.7, -20.6], "range": [25.5, 22.7, 20.6], "range_without_RPBE": [0.0, 0.0, 0.0]}}}, "in_rev-vdW-DF2": {"apart": {"Ru(acac)2(CO)2*": "Ru to 2 Ru; C to 1 Ru (×3); O to 1 Ru (×3); C to 3 Ru"}, "along_the_path": {"before": {"eV_against_the_top_on_the_structures_mesh": -0.01, "parting_Ru1–C30_Å": 2.3, "bonded": "Ru to 2 Ru; O to 1 Ru (×3); C to 1 Ru (×3)"}, "top": {"eV_against_the_top_on_the_structures_mesh": 0.0, "parting_Ru1–C30_Å": 2.52, "bonded": "Ru to 2 Ru; O to 1 Ru (×3); C to 1 Ru (×3)"}, "after": {"eV_against_the_top_on_the_structures_mesh": -0.41, "parting_Ru1–C30_Å": 3.36, "bonded": "Ru to 3 Ru; O to 1 Ru (×3); C to 1 Ru (×2); C to 3 Ru"}}, "at_the_top": {"bonds_to_the_slab_Å": {"Ru1–Ru(s)": [2.96, 3.06], "O7–Ru(s)": [2.22], "C20–Ru(s)": [2.29], "O21–Ru(s)": [2.01], "C22–Ru(s)": [2.25], "C30–Ru(s)": [1.85], "O31–Ru(s)": [2.19]}, "own_bonds_Å": {"C2–C6": 1.5, "Ru1–O7": 2.08, "C6–O7": 1.3, "C6–C8": 1.4, "C8–C10": 1.41, "C10–C11": 1.51, "Ru1–O15": 2.05, "C10–O15": 1.28, "C16–C20": 1.5, "Ru1–O21": 2.13, "C20–O21": 1.38, "C20–C22": 1.44, "C22–C24": 1.44, "C24–C25": 1.51, "Ru1–O29": 2.06, "C24–O29": 1.28, "Ru1–C30": 2.52, "C30–O31": 1.22, "Ru1–C32": 1.84, "C32–O33": 1.16}, "bader_charge_e": -0.92, "bader_charges_e": {"Ru1": 1.18, "C2": 0.0, "C6": 0.67, "O7": -1.1, "C8": -0.04, "C10": 0.76, "C11": 0.02, "O15": -1.05, "C16": 0.04, "C20": 0.43, "O21": -1.04, "C22": -0.13, "C24": 0.77, "C25": 0.0, "O29": -1.08, "C30": 0.64, "O31": -1.15, "C32": 0.94, "O33": -1.12}, "work_function_eV": {"the_layer_alone": 4.22, "with_it": 3.68}, "wavenumbers_cm-1": "36i 41 56 62 64 81 91 95 98 110 110 113 140 162 164 180 200 205 210 218 235 238 251 252 272 279 303 315 369 383 401 407 410 430 444 499 508 521 535 540 569 588 595 619 636 658 682 759 786 840 897 915 932 982 993 996 1000 1003 1008 1011 1015 1113 1192 1201 1250 1258 1335 1340 1343 1348 1379 1392 1402 1407 1408 1414 1416 1420 1432 1448 1459 1496 1527 1580 1941 2891 2891 2912 2947 2958 2963 2975 3011 3020 3027 3033 3054 3082 3102", "to_the_nearest_spectators_Å": ["H17–H(l) 2.04", "H4–H(l) 2.26", "H17–H(l) 2.42"], "structure_Å": "Ru1 0.00 0.00 2.11; C2 -3.95 1.71 2.78; H3 -4.83 1.26 3.26; H4 -4.16 1.89 1.71; H5 -3.78 2.69 3.25; C6 -2.73 0.86 2.95; O7 -1.88 0.86 1.96; C8 -2.55 0.17 4.15; H9 -3.38 0.26 4.86; C10 -1.47 -0.63 4.57; C11 -1.56 -1.35 5.89; H12 -1.41 -2.43 5.72; H13 -0.75 -1.02 6.55; H14 -2.52 -1.20 6.39; O15 -0.37 -0.82 3.95; C16 -1.56 -4.05 2.17; H17 -1.19 -5.08 2.17; H18 -2.44 -3.99 1.51; H19 -1.87 -3.78 3.19; C20 -0.50 -3.08 1.70; O21 -1.01 -1.80 1.60; C22 0.88 -3.30 2.00; H23 1.14 -4.29 2.37; C24 1.91 -2.31 2.21; C25 3.31 -2.79 2.49; H26 3.41 -3.87 2.33; H27 4.02 -2.26 1.83; H28 3.57 -2.54 3.53; O29 1.77 -1.04 2.24; C30 1.63 1.26 0.65; O31 2.55 1.70 1.32; C32 0.52 1.56 2.93; O33 0.71 2.52 3.55; Ru(s) 0.57 0.83 -0.79; Ru(s) -0.75 -1.45 -0.36; Ru(s) -1.99 1.03 -0.25; Ru(s) 0.61 -3.69 -0.20; Ru(s) 3.88 2.65 -0.14; H(l) 0.35 -6.39 1.87; H(l) -3.87 -0.09 0.64; H(l) -2.30 -6.98 1.15"}}, "notes": ["On the clean face's lowest proposed path DFT found no saddle, as it only falls towards the products, so there is no top to compare.", "In RPBE the reactant lies above the free molecule at this structure, so barriers and rates from that state mean little there."], "doubts": ["The barrier to getting through the layer from the gas has no estimate here, and may be what limits this step.", "Some of these results are doubtful; see the notes after them."], "notes_on_the_results": {"doubts": ["In rev-vdW-DF2 1 of 5 starts of Ru(acac)2(CO)2* on the clean face didn't stay as they were. The lowest of those became Ru(acac)2(CO)* + CO*, 0.40 eV below the given state, which may be short-lived."]}, "run_times": ["a search for a fragment's layers with the learned potential PET-MAD (200 atoms): 6,377 s on 16 vCPUs (Intel Xeon).", "anneals by molecular dynamics, and relaxations with a learned potential, and not DFT (128 atoms): 103 s on one shared H100.", "relaxations with a learned potential, and not DFT (128 atoms): 2 s on one shared H100.", "rev-vdW-DF2 relaxation of a slab in our DFT code, 4 runs (128 atoms): 196 to 551 s each on 16 vCPUs (AMD EPYC, Intel Xeon).", "rev-vdW-DF2 single point on a slab in our DFT code, with a search for lower electronic states, 4 runs (128 to 161 atoms): 173 to 1,949 s each on 16 vCPUs (AMD EPYC, Intel Xeon).", "a search for a fragment's poses with the learned potential PET-MAD (133 atoms): 3,093 s on 16 vCPUs (AMD EPYC).", "a search for a step's saddles with the learned potential PET-MAD, 2 runs (133 to 161 atoms): 2,782 to 5,880 s each on 16 vCPUs (AMD EPYC, Intel Xeon).", "a search for a fragment's poses among spectators with the learned potential PET-MAD (161 atoms): 3,377 s on 16 vCPUs (AMD EPYC).", "rev-vdW-DF2 search for a saddle and its ends in our DFT code, with the learned potential PET-MAD choosing the steps (161 atoms): 3,617 s on 16 vCPUs (AMD EPYC).", "r²SCAN+rVV10 single point on a slab in our DFT code, with a search for lower electronic states, 2 runs (128 to 161 atoms): 546 to 937 s each on 16 vCPUs (AMD EPYC, Intel Xeon).", "optB88-vdW single point on a slab in our DFT code, with a search for lower electronic states, 2 runs (128 to 161 atoms): 81 to 288 s each on 16 vCPUs (AMD EPYC, Intel Xeon).", "RPBE single point on a slab in our DFT code, with a search for lower electronic states, 2 runs (128 to 161 atoms): 106 to 307 s each on 16 vCPUs (Intel Xeon).", "rev-vdW-DF2 force constants of an adsorbate by finite differences in our DFT code, 6 runs (161 atoms): 1,680 to 4,057 s each on 16 vCPUs (AMD EPYC, Intel Xeon)."]}